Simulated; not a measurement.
{"formula": "Y3NiSn2", "space_group": "Pnma", "property": "Bader charges", "method": {"name": "r²SCAN, with Bader's analysis of the density", "program": "our DFT code", "known_error": "In our tests on over 100 crystals, our DFT code's and VASP's mean charges of an element differed by 0.01 e in the median, and by about 0.3 e at most, in perchlorates, where our DFT code's match a calculation with all the electrons."}, "notes": ["Sites are numbered by element in the order of the structure's list, and are given only where an element's atoms differ by 0.05 e or more.", "A Bader charge is not an oxidation state: in a salt it's usually smaller, and in an alloy it also counts how the atoms share the space.", "Our own script averages the atoms' charges, and gives any maximum of the density on a bond between two like atoms of a non-metal or metalloid to those atoms.", "Electrons between the atoms, as in an electride, count as an atom's unless the density has a maximum there.", "The values leave out spin–orbit coupling."], "caution": "The crystal's structure or ground state is in some doubt; see the notes after the results.", "values": {"mean_charges_e": {"Y": 1.57, "Ni": -1.16, "Sn": -1.77}, "charges_of_unlike_sites_e": {"Sn1": -1.93, "Sn2": -1.61}, "mean_basin_volumes_Å3": {"Y": 18.3, "Ni": 21.5, "Sn": 38.3}}, "structure": {"cell": {"a": 11.983, "b": 4.363, "c": 11.696}, "sites": [["Y", "4c", 0.0571, 0.25, 0.128], ["Y", "4c", 0.2295, 0.25, 0.7965], ["Y", "4c", 0.3795, 0.25, 0.053], ["Ni", "4c", 0.1264, 0.25, 0.3652], ["Sn", "4c", 0.3074, 0.25, 0.4953], ["Sn", "4c", 0.4886, 0.25, 0.8116]], "relaxed_in": "r²SCAN", "starting_structure": "a calculated one from the Alexandria database"}, "ground_state": {"method": "r²SCAN", "program": "our DFT code", "energy_above_hull_meV_per_atom": 5, "magnetic_order": "ferromagnetic", "kind_of_order_is_decided_in_this_method": false}, "notes_on_the_results": {"notes": ["The remaining notes are on the crystal's structure and ground state.", "The magnetic order is undecided, since a rougher run with opposed spins, which are slight within the atomic spheres, ended near or below parallel spins and wasn't followed up. DFT often gives a metal weak moments that the real one lacks, so this one's may not be real."]}, "run_times": {"this_property": ["Our DFT code, r²SCAN single point with Bader charges, 2 runs (24 atoms, 144 k-points, spin-polarised): 5.3 to 6.3 min each on 16 vCPUs (Intel Xeon)."]}}